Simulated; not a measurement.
{"formula": "NaP2", "space_group": "C2/m", "property": "spin–orbit splittings at the band edges", "method": {"name": "r²SCAN with spin–orbit coupling", "program": "dft", "known_error": "In our tests on 11 semiconductors with no atom heavier than tellurium, r²SCAN's split-off energies were typically 5% under the measured ones (in Carrier and Wei, arXiv:cond-mat/0403409), while its gaps are usually too narrow, and its spin splittings have had only one test against measurement (Sakano et al., arXiv:1205.3005)."}, "notes": ["The bands, and so the gap, were made self-consistent with spin–orbit coupling, with no atom moved.", "The crystal has an inversion, which with time reversal keeps every level twofold, so no band's spins are split.", "Coordinates of k are in the reciprocal axes of the conventional cell."], "structure": {"cell": {"a": 12.906, "b": 3.334, "c": 6.016, "beta": 99.01}, "sites": [["Na", "4i", 0.1658, 0, 0.2309], ["P", "4i", 0.135, 0, 0.734], ["P", "4i", 0.4781, 0, 0.3132]], "relaxed_in": "r²SCAN", "starting_structure": "a calculated one from the Open Quantum Materials Database"}, "values": {"r²SCAN_gap_without_the_coupling_eV": 1.03, "r²SCAN_gap_with_the_coupling_eV": 1.03, "valence_top_at": "near k = (1, 0.09, 0.01)", "conduction_bottom_at": "near k = (0.01, 0.36, 0)", "valence_spin_splitting_meV": 0, "valence_spin_splitting_coefficient_α_eV_Å": 0, "conduction_spin_splitting_meV": 0, "conduction_spin_splitting_coefficient_α_eV_Å": 0}, "ground_state": {"method": "r²SCAN", "program": "dft", "energy_above_hull_meV_per_atom": 15, "magnetic_order": "none"}, "notes_on_the_results": {"notes": ["Without the coupling, neither edge is a threefold level that lies clear of the other bands, so no split-off energy is given.", "The remaining notes are on the crystal's structure and ground state.", "At its size, the gap in r²SCAN is typically 20 to 40% too narrow, by our tests, and can be under half the real one."]}, "run_times": {"this_property": ["r²SCAN+SOC single point with band energies (6 atoms, 80 k-points, with a search for the band edges over many further k-points): 6 s on 16 vCPUs (AMD EPYC)."]}}